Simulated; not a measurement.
{"material": "HfO2 with Al on 12.5% of the cation sites, Si on 6.25% of the cation sites and compensating vacancies on 3.12% of the O sites, stress-free", "series": ["Fluorite oxides with 4 Al on cation sites, 2 Si on cation sites and 2 anion vacancies, in a cell of 32 formula units, stress-free: the host changes", "HfO2 with 2n Al on cation sites, n Si on cation sites and n anion vacancies, in a cell of 32 formula units, stress-free: the number n changes", "HfO2 with 4 X on cation sites, 2 Si on cation sites and 2 anion vacancies, in a cell of 32 formula units, stress-free: the element X changes", "HfO2 with 4 Al on cation sites, 2 X on cation sites and 2 anion vacancies, in a cell of 32 formula units, stress-free: the element X changes"], "method": "Plane-wave PAW DFT in our DFT code, with static nuclei, in a neutral periodic cell of 32 formula units, Hf26Al4Si2O62. Structures were searched with the learned potential PET-MAD, which also proposed the steps, and relaxed on r²SCAN+rVV10's forces at the k-point (¼, ¼, ¼). Values in r²SCAN, PBEsol and LDA are each relaxed again in that functional, on its own lattice, and HSE06's are single points on the r²SCAN+rVV10 structures. Energies, gaps and charges are taken on four k-points that include Γ, after a search for lower electronic states, which also tries spin in the main method, and in the others if the gap is narrow. A gap is between the last filled and the first empty level there, a defect's included. The smooth cutoff is centred at 570 eV, or 510 eV in HSE06. The cell's edges are free and its angles held, but for the monoclinic phase's own. The polar phase's long axis is a, its polar and spacer layers alternate along b, and its polar axis is c. Space groups are those of the pure oxides. Each phase was tested for a plateau by relaxing its atoms further, towards 0.001 eV/Å, and then its cell if they moved, and any fall of over 0.5 meV per formula unit was kept. The cations are in one fixed quasi-random arrangement. Coordinations are Hoppe's effective ones, with their weighted bond lengths. PET-MAD tried each compensating vacancy or guest anion on each site in turn, separately in each stress-free phase. With several such vacancies that reaches only a few of their arrangements, so a phase's lowest one may lie several to tens of meV per formula unit under the one that is given. The search for the tetragonal phase leans against forms in which Hf and Zr lose their eighth bond, and of two searches for a sevenfold phase, one that keeps it whole is preferred to one that half collapses. Two cells' levels are lined up by the mean electrostatic potential at their O atoms. There is no vibrational, surface or interface energy.", "known_errors": ["The checks against measurements give mean differences, for r²SCAN+rVV10 unless another method is named. Our marks were set beforehand. A value's is in brackets, and changes between compositions or stresses have to be within 50% of their size, with 80% going the right way.", "The polar phase's lattice constants, against measured ones of HfO2 with Ce, Y or Zr and of ZrO2: 0.6% off on 16 values (mark 1%). This met our marks.", "The HSE06 gap, against a film of Hf0.5Zr0.5O2: 6% too high on 1 value (mark 10%). This met our marks.", "The tetragonal phase's energy over the monoclinic's at 0 K, against the heats of that change in hot HfO2 and ZrO2: 28% too high on 2 values (mark 30%); the change is 98% off. This missed our marks.", "Whether the dopants with which one lab found a high remanent polarisation (Y, La, Sr, Ba, Nd, Sm and Er) favour polar over monoclinic HfO2, at 6.25%, more than those with a low one (Al, Ga, In, Mg, Co and Ni): 42 of 42 pairs go the right way. This met our marks. The order within either group wasn't tested.", "Which way HfO2's phases move with more Y, Sr, Ba, Mg or Ce, against experiment: 5 of 6 go the right way. This met our marks. The wrong one is Mg's.", "Other dopants weren't checked, nor the effects of vacancies or strain.", "VASP's r²SCAN+rVV10 differs by 6% on 23 energies (of 36 meV per formula unit on average).", "In undoped crystals, on 33 energies (of 47 meV per formula unit on average), the differences from the RPA are 6% for r²SCAN+rVV10, 33% for r²SCAN, 13% for PBEsol, 35% for LDA and 50% for HSE06.", "A doped cell's stress-free phases are searched twice, the second time harder. So a lower form may remain.", "Another quasi-random arrangement of the dopants changed 84 energies between phases by 24% on average, and 28 meV per formula unit at most."], "doubts": ["Some of these results are doubtful; see the notes after them."], "energy_over_the_polar_phase_meV_per_formula_unit": {"monoclinic (P2₁/c)": {"r²SCAN+rVV10": -77.9, "r²SCAN": -90.2, "PBEsol": -83.4, "LDA": -76.6, "HSE06": -100.1, "methods_agree_on_the_sign": "yes"}, "antipolar orthorhombic (Pbca)": {"r²SCAN+rVV10": -21.7, "r²SCAN": -11.3, "PBEsol": -16.0, "LDA": -24.5, "HSE06": -6.7, "methods_agree_on_the_sign": "yes"}, "tetragonal (P4₂/nmc)": {"r²SCAN+rVV10": -88.6, "r²SCAN": -86.7, "PBEsol": -76.3, "LDA": -84.3, "HSE06": -88.0, "methods_agree_on_the_sign": "yes"}, "non-polar orthorhombic (Pbcn)": {"r²SCAN+rVV10": -25.4, "r²SCAN": -47.8, "PBEsol": -21.1, "HSE06": -56.6, "methods_agree_on_the_sign": "yes among these, but there is no value in LDA"}}, "lowest_of_these": {"r²SCAN+rVV10": "tetragonal", "r²SCAN": "monoclinic", "PBEsol": "monoclinic", "LDA": "tetragonal", "HSE06": "monoclinic"}, "r²SCAN+rVV10_over_the_polar_phase_in_two_other_quasi_random_arrangements_searched_once_meV_per_formula_unit": ["no polar phase was found", {"monoclinic": -12.3, "antipolar": 34.0, "tetragonal": -50.9}], "changes": {"from": "HfO2, stress-free", "the monoclinic (P2₁/c) phase's energy over the polar phase's, in meV per formula unit": {"r²SCAN+rVV10": -33.7, "r²SCAN": -28.5, "PBEsol": -22.6, "LDA": -27.0, "HSE06": -30.8, "methods_agree_on_the_sign": "yes"}, "the antipolar orthorhombic (Pbca) phase's energy over the polar phase's, in meV per formula unit": {"r²SCAN+rVV10": -1.9, "r²SCAN": 4.7, "PBEsol": 0.7, "LDA": -5.9, "HSE06": 6.7, "methods_agree_on_the_sign": "no"}, "the tetragonal (P4₂/nmc) phase's energy over the polar phase's, in meV per formula unit": {"r²SCAN+rVV10": -169.9, "r²SCAN": -169.4, "PBEsol": -151.6, "LDA": -152.6, "HSE06": -165.2, "methods_agree_on_the_sign": "yes"}, "the non-polar orthorhombic (Pbcn) phase's energy over the polar phase's, in meV per formula unit": {"r²SCAN+rVV10": -91.3, "r²SCAN": -68.2, "PBEsol": -83.7, "HSE06": -52.5, "methods_agree_on_the_sign": "yes among these, but there is no value in LDA"}, "the polar phase's gap, in eV": {"r²SCAN+rVV10": -0.63, "r²SCAN": -0.55, "PBEsol": -0.51, "LDA": -0.53, "HSE06": -0.65, "methods_agree_on_the_sign": "yes"}, "the polar phase's last filled and first empty levels, in eV": {"HSE06": [0.04, -0.61]}}, "phases": {"polar orthorhombic (Pca2₁)": {"search": "PET-MAD relaxed 403 starts, of which 59 kept this phase, and r²SCAN+rVV10 refined 8.", "r²SCAN+rVV10": {"a_b_c_A": [5.232, 4.976, 5.005], "volume_per_cation_site_A3": 32.57, "by_element": {"Al": {"coordination": 4.7, "bond_A": 1.885, "bader_charge_e": 2.59}, "Hf": {"coordination": 6.2, "bond_A": 2.104, "bader_charge_e": 2.72}, "Si": {"coordination": 5.0, "bond_A": 1.732, "bader_charge_e": 3.31}, "O": {"coordination": 2.9, "bond_A": 2.03, "bader_charge_e": -1.41}}, "mean_anion_shifts_from_fluorite_A": {"tetragonal_along_a": 0.383, "polar_along_c": 0.175, "antipolar_along_c": 0.28}, "rms_shift_from_the_pure_phase_A": 0.33}, "r²SCAN": {"a_b_c_A": [5.252, 4.988, 5.02]}, "PBEsol": {"a_b_c_A": [5.23, 4.979, 5.007]}, "LDA": {"a_b_c_A": [5.174, 4.94, 4.964]}, "gap_eV": {"r²SCAN+rVV10": 4.35, "r²SCAN": 4.43, "PBEsol": 3.87, "LDA": 3.84, "HSE06": 5.49}, "lowest_sites_found": [{"what": "anion vacancy", "bonded_sites": ["Hf", "Hf", "Hf", "Si"], "nearest_dopant_A": 2.1, "nearest_vacancy_A": 5.6}, {"what": "anion vacancy", "bonded_sites": ["Al", "Hf", "Hf", "Hf"], "nearest_dopant_A": 2.1, "nearest_vacancy_A": 5.6}]}, "monoclinic (P2₁/c)": {"search": "PET-MAD relaxed 243 starts, of which 208 kept this phase, and r²SCAN+rVV10 refined 12.", "r²SCAN+rVV10": {"a_b_c_A": [5.295, 5.065, 5.054], "angles_deg": [90.0, 90.0, 99.1], "volume_per_cation_site_A3": 33.46, "by_element": {"Al": {"coordination": 4.8, "bond_A": 1.871, "bader_charge_e": 2.59}, "Hf": {"coordination": 6.3, "bond_A": 2.103, "bader_charge_e": 2.72}, "Si": {"coordination": 4.4, "bond_A": 1.701, "bader_charge_e": 3.3}, "O": {"coordination": 2.9, "bond_A": 2.021, "bader_charge_e": -1.41}}}, "r²SCAN": {"a_b_c_A": [5.313, 5.081, 5.067], "angles_deg": [90.0, 90.0, 99.3]}, "PBEsol": {"a_b_c_A": [5.286, 5.065, 5.071], "angles_deg": [90.0, 90.0, 99.5]}, "LDA": {"a_b_c_A": [5.226, 5.016, 5.035], "angles_deg": [90.0, 90.0, 99.5]}, "gap_eV": {"r²SCAN+rVV10": 4.66, "r²SCAN": 4.68, "PBEsol": 4.01, "LDA": 3.91, "HSE06": 5.79}, "last_filled_and_first_empty_levels'_shifts_from_the_polar_phase_eV": {"HSE06": [0.12, 0.42]}, "lowest_sites_found": [{"what": "anion vacancy", "bonded_sites": ["Al", "Hf", "Si"], "nearest_dopant_A": 2.0, "nearest_vacancy_A": 2.8}, {"what": "anion vacancy", "bonded_sites": ["Al", "Hf", "Si"], "nearest_dopant_A": 2.0, "nearest_vacancy_A": 2.8}]}, "antipolar orthorhombic (Pbca)": {"search": "PET-MAD relaxed 315 starts, of which 180 kept this phase, and r²SCAN+rVV10 refined 7.", "r²SCAN+rVV10": {"a_b_c_A": [5.144, 4.94, 5.012], "volume_per_cation_site_A3": 31.84, "by_element": {"Al": {"coordination": 5.4, "bond_A": 1.931, "bader_charge_e": 2.6}, "Hf": {"coordination": 6.5, "bond_A": 2.118, "bader_charge_e": 2.72}, "Si": {"coordination": 4.3, "bond_A": 1.687, "bader_charge_e": 3.3}, "O": {"coordination": 3.0, "bond_A": 2.034, "bader_charge_e": -1.42}}}, "r²SCAN": {"a_b_c_A": [5.156, 4.955, 5.026]}, "PBEsol": {"a_b_c_A": [5.147, 4.942, 5.012]}, "LDA": {"a_b_c_A": [5.102, 4.898, 4.968]}, "gap_eV": {"r²SCAN+rVV10": 4.37, "r²SCAN": 4.4, "PBEsol": 3.85, "LDA": 3.82, "HSE06": 5.52}, "last_filled_and_first_empty_levels'_shifts_from_the_polar_phase_eV": {"HSE06": [0.22, 0.24]}, "lowest_sites_found": [{"what": "anion vacancy", "bonded_sites": ["Hf", "Si", "Si"], "nearest_dopant_A": 2.0, "nearest_vacancy_A": 4.8}, {"what": "anion vacancy", "bonded_sites": ["Al", "Al", "Hf", "Hf"], "nearest_dopant_A": 2.1, "nearest_vacancy_A": 4.8}]}, "tetragonal (P4₂/nmc)": {"search": "PET-MAD relaxed 211 starts, of which 181 kept this phase, and r²SCAN+rVV10 refined 15.", "r²SCAN+rVV10": {"a_b_c_A": [5.182, 4.99, 5.009], "volume_per_cation_site_A3": 32.38, "by_element": {"Al": {"coordination": 4.6, "bond_A": 1.843, "bader_charge_e": 2.59}, "Hf": {"coordination": 6.3, "bond_A": 2.114, "bader_charge_e": 2.73}, "Si": {"coordination": 4.0, "bond_A": 1.657, "bader_charge_e": 3.31}, "O": {"coordination": 2.7, "bond_A": 2.01, "bader_charge_e": -1.42}}, "rms_shift_from_the_pure_phase_A": 0.4, "share_of_Hf_and_Zr_with_eight_bonds_of_those_that_vacancies_allow": 0.67}, "r²SCAN": {"a_b_c_A": [5.209, 4.999, 5.024]}, "PBEsol": {"a_b_c_A": [5.179, 4.993, 5.011]}, "LDA": {"a_b_c_A": [5.104, 4.958, 4.962]}, "gap_eV": {"r²SCAN+rVV10": 4.71, "r²SCAN": 4.73, "PBEsol": 4.18, "LDA": 4.01, "HSE06": 5.89}, "last_filled_and_first_empty_levels'_shifts_from_the_polar_phase_eV": {"HSE06": [-0.01, 0.38]}, "lowest_sites_found": [{"what": "anion vacancy", "bonded_sites": ["Hf", "Hf", "Hf", "Si"], "nearest_dopant_A": 2.0, "nearest_vacancy_A": 7.1}, {"what": "anion vacancy", "bonded_sites": ["Al", "Al", "Hf", "Hf"], "nearest_dopant_A": 2.0, "nearest_vacancy_A": 7.1}]}, "non-polar orthorhombic (Pbcn)": {"search": "PET-MAD relaxed 315 starts, of which 158 kept this phase, and r²SCAN+rVV10 refined 11.", "r²SCAN+rVV10": {"a_b_c_A": [5.49, 4.885, 5.078], "volume_per_cation_site_A3": 34.05, "by_element": {"Al": {"coordination": 5.2, "bond_A": 1.905, "bader_charge_e": 2.6}, "Hf": {"coordination": 5.7, "bond_A": 2.075, "bader_charge_e": 2.73}, "Si": {"coordination": 4.4, "bond_A": 1.69, "bader_charge_e": 3.31}, "O": {"coordination": 2.7, "bond_A": 2.002, "bader_charge_e": -1.42}}}, "r²SCAN": {"a_b_c_A": [5.592, 4.865, 5.109]}, "PBEsol": {"a_b_c_A": [5.437, 4.913, 5.071]}, "gap_eV": {"r²SCAN+rVV10": 4.59, "r²SCAN": 4.62, "PBEsol": 4.16, "HSE06": 5.76}, "last_filled_and_first_empty_levels'_shifts_from_the_polar_phase_eV": {"HSE06": [-0.04, 0.23]}, "lowest_sites_found": [{"what": "anion vacancy", "bonded_sites": ["Hf", "Si", "Si"], "nearest_dopant_A": 2.0, "nearest_vacancy_A": 2.8}, {"what": "anion vacancy", "bonded_sites": ["Al", "Hf", "Si"], "nearest_dopant_A": 2.0, "nearest_vacancy_A": 2.8}]}}, "r²SCAN+rVV10_structure_of_the_polar_phase": {"cell_A": [[10.463, 0.0, 0.0], [0.0, 9.952, 0.0], [0.0, 0.0, 10.009]], "fractional_positions": {"Al": "0.0325 0.9974 0.0067; 0.5234 0.4762 0.5198; 0.4791 0.7673 0.7768; 0.7297 0.4804 0.2805", "Hf": "0.0122 0.9984 0.5048; 0.9842 0.2430 0.2451; 0.9915 0.2385 0.7602; 0.0272 0.5134 0.9945; 0.0105 0.5015 0.4941; 0.9878 0.7395 0.2409; 0.9899 0.7406 0.7392; 0.2296 0.0016 0.2635; 0.2388 0.9997 0.7601; 0.2600 0.2524 0.0076; 0.2630 0.2364 0.4957; 0.2428 0.5073 0.7330; 0.2774 0.7463 0.9939; 0.2703 0.7153 0.4848; 0.5169 0.0252 0.0161; 0.4940 0.9716 0.5301; 0.4804 0.2385 0.7531; 0.5211 0.5100 0.9692; 0.4847 0.7435 0.2481; 0.7444 0.9967 0.2417; 0.7368 0.0057 0.7481; 0.7693 0.2499 0.0034; 0.7722 0.2473 0.5127; 0.7345 0.5203 0.7339; 0.7871 0.7593 0.9794; 0.7589 0.7342 0.4761", "Si": "0.2059 0.5101 0.2575; 0.4442 0.3322 0.2294", "O": "0.1557 0.1532 0.1453; 0.1025 0.1349 0.3841; 0.1412 0.1394 0.6328; 0.1047 0.1320 0.8923; 0.0750 0.4176 0.1810; 0.1867 0.4029 0.4026; 0.0731 0.4050 0.6671; 0.1840 0.4063 0.9090; 0.1664 0.6283 0.1254; 0.1080 0.6238 0.3615; 0.1341 0.6430 0.6166; 0.1234 0.6491 0.8696; 0.0700 0.9040 0.1632; 0.1690 0.8848 0.4178; 0.0793 0.9045 0.6724; 0.1777 0.9044 0.9292; 0.4185 0.1882 0.1459; 0.3580 0.0840 0.3967; 0.3850 0.0976 0.6445; 0.3567 0.1150 0.8970; 0.3109 0.4038 0.1695; 0.4367 0.3423 0.3943; 0.3206 0.3339 0.6645; 0.4222 0.3558 0.9129; 0.4409 0.6489 0.0817; 0.3320 0.6102 0.3162; 0.3784 0.5667 0.5762; 0.3764 0.6238 0.8417; 0.3308 0.8711 0.1582; 0.4277 0.8188 0.4231; 0.3390 0.8380 0.6618; 0.4284 0.8682 0.9130; 0.6600 0.1346 0.1294; 0.6306 0.1290 0.6050; 0.6073 0.1521 0.8782; 0.5649 0.4173 0.1659; 0.6697 0.3978 0.4286; 0.5709 0.3982 0.6759; 0.6899 0.4208 0.9199; 0.6398 0.6403 0.3042; 0.6337 0.6173 0.5792; 0.6201 0.6620 0.8587; 0.5740 0.9042 0.1709; 0.6639 0.9143 0.4195; 0.5774 0.8842 0.6873; 0.6821 0.9214 0.9307; 0.9101 0.1045 0.1097; 0.8453 0.1145 0.3698; 0.8908 0.1083 0.6238; 0.8468 0.1302 0.8607; 0.8184 0.3541 0.1852; 0.9340 0.3341 0.4284; 0.8260 0.3507 0.6772; 0.9399 0.3467 0.9347; 0.9015 0.6247 0.1010; 0.8611 0.5883 0.3604; 0.8842 0.6126 0.6092; 0.8727 0.6125 0.8575; 0.8190 0.8347 0.1653; 0.9200 0.8439 0.4080; 0.8237 0.8447 0.6610; 0.9342 0.8664 0.9118"}}, "notes_on_the_results": {"doubts": ["The cell that is listed as tetragonal is so only on average. It has distorted with the cell's own period, and only 67% of the Hf and Zr that could have eight bonds keep them. An undistorted tetragonal phase would lie higher.", "In LDA, the Pbcn phase relaxed to a structure nearer to the tetragonal phase. It ended 0.42 Å rms from the pure tetragonal phase, with 6 atoms over 0.7 Å from its sites, and 16% of the way to the polar phase."]}, "run_times": ["one phase's search with PET-MAD, and its r²SCAN+rVV10 relaxations in our DFT code, 20 runs (94 atoms): 521 to 4,958 s each on 8 vCPUs (AMD EPYC, Intel Xeon).", "tighter r²SCAN+rVV10 relaxations of the phases in our DFT code, 13 runs (94 atoms): 51 to 151 s each on 8 vCPUs (AMD EPYC, Intel Xeon).", "r²SCAN+rVV10 single points in our DFT code, with a search for lower electronic states and Bader charges (94 atoms): 2,147 s on 8 vCPUs (Intel Xeon).", "the phases, bands and saddle relaxed again in r²SCAN, in our DFT code, with steps from PET-MAD (94 atoms): 2,513 s on 8 vCPUs (Intel Xeon).", "tighter r²SCAN relaxations of the phases in our DFT code (94 atoms): 392 s on 8 vCPUs (Intel Xeon).", "r²SCAN single points in our DFT code, with a search for lower electronic states (94 atoms): 703 s on 8 vCPUs (Intel Xeon).", "the phases, bands and saddle relaxed again in PBEsol, in our DFT code, with steps from PET-MAD (94 atoms): 1,962 s on 8 vCPUs (Intel Xeon).", "tighter PBEsol relaxations of the phases in our DFT code (94 atoms): 304 s on 8 vCPUs (AMD EPYC).", "PBEsol single points in our DFT code, with a search for lower electronic states (94 atoms): 252 s on 8 vCPUs (Intel Xeon).", "the phases, bands and saddle relaxed again in LDA, in our DFT code, with steps from PET-MAD (94 atoms): 6,341 s on 8 vCPUs (AMD EPYC 9755).", "tighter LDA relaxations of the phases in our DFT code (94 atoms): 198 s on 8 vCPUs (AMD EPYC 9755).", "LDA single points in our DFT code, with a search for lower electronic states (94 atoms): 123 s on 8 vCPUs (AMD EPYC 9755).", "HSE06 single points in our DFT code, with a search for lower electronic states (94 atoms): 2,127 s on 16 vCPUs (AMD EPYC).", "r²SCAN+rVV10 single points in our DFT code, with a search for lower electronic states (94 atoms): 429 s on 8 vCPUs (Intel Xeon).", "HSE06 single points in our DFT code, with a search for lower electronic states (94 atoms): 92 s on one H100."]}